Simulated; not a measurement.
{"formula": "Ba3W2O9", "space_group": "R-3c", "property": "point defect", "of": {"defect": "interstitial Ba"}, "method": {"name": "HSE06 supercell at one k-point, with the atoms held where r²SCAN left them after a search in PBEsol, and corrected for its size", "program": "VASP 6.6.1, with our DFT code for the band gap and the permittivities, and pydefect 0.10.1 for the correction", "known_error": "This sort of defect wasn't checked systematically, but donors' levels deeper than 0.1 eV were 0.3 eV from measured ones on average, and anion vacancies' 0.5 eV."}, "notes": ["Charges from +2 to 0 were calculated, in a supercell of 56 atoms whose images lie 10.2 Å apart. There, at one mean-value k-point, away from Γ, VASP relaxed seven defect structures with PBEsol, and then, with r²SCAN, the best at each charge that the defect held. A relaxation stops, often at its first step in the second functional, once it is predicted to gain under 4 meV more in the first or 8 meV in the second, and that gain is counted. One that runs out of steps may have up to 50 meV left. The size correction (after Kumagai and Oba) uses a static permittivity of 17.2 to 18.2 by axis.", "Only its likeliest places were calculated, so a lower one may have been missed. Only the nearest neighbours are listed, so longer bonds may be left out.", "In such a compound of W, HSE06's gap may be too wide as well as too narrow, and the levels' depths err with it.", "The remaining notes are on the crystal's structure and ground state.", "In a wide-gap oxide of Ti, V, Nb, Ta, Mo or W, the gap in r²SCAN is typically 0 to 15% below the measured edge of absorption, by our tests."], "caution": "Some of these results are doubtful; see the notes after them.", "values": {"host_band_gap_eV": 5.01, "stable_charges": [2, 0], "further_charges_may_be_stable": true, "transition_levels": [{"charges": "+2/0", "above_valence_band_eV": 3.88, "below_conduction_band_eV": 1.13}]}, "structure": {"cell": {"a": 10.158, "c": 13.996}, "sites": [["Ba", "18e", 0.3291, 0, 0.25], ["W", "12c", 0, 0, 0.145], ["O", "18e", 0.8549, 0, 0.25], ["O", "36f", -0.0014, 0.1604, 0.0897]], "relaxed_in": "r²SCAN", "starting_structure": "a measured one from the Crystallography Open Database"}, "ground_state": {"method": "r²SCAN", "program": "our DFT code", "energy_above_hull_meV_per_atom": 0, "magnetic_order": "none"}, "notes_on_the_results": {"notes": ["VASP then ran HSE06 on four of the defect's structures and on the perfect cell, with the atoms held. Those are the states that were stable in r²SCAN or might become so, and the hybrid hasn't tested any other charge. The valence-band top is the perfect cell's highest level, moved by r²SCAN's step from its k-point to the true top, and the gap of 5.0 eV is HSE06's by our DFT code. These values leave out spin–orbit coupling, which narrows the ground state's gap by 0.05 eV.", "As the Fermi level rises through the gap, the defect's charge goes from +2 to 0. (+2/0) lies 3.88 eV above the valence-band top and 1.13 eV below the conduction-band bottom. It takes more than one electron at once (negative U), and there the charge +1 lies 0.20 eV higher. No negative state was found to be stable in the gap.", "Counting from the valence-band top, the study from r²SCAN's energies, in the same gap, has (+2/+1) at 3.68 eV; (+1/0) unsettled at 4.14 eV. That study's energy at a charge of +1 isn't plain r²SCAN's, whose self-interaction tends to spread a carrier. The trapped electron's energy is taken from its orbital, as calculated in the same structure without that carrier. Not all of that study's levels are settled.", "At a charge of +2, it has 6 O at 2.33 to 2.72 Å, and 2 Ba atoms have moved 0.8 to 0.9 Å away from it. At a charge of 0, it has 6 O at 2.34 to 2.73 Å, and 2 Ba atoms have moved 0.8 to 0.9 Å away from it.", "With self-interaction taken out, the study in r²SCAN traps an electron 1.33 eV from the conduction-band bottom, at a charge of +1. Methods can differ by half an eV or more on such a carrier, even on one structure.", "No run was made at a negative charge, since the search stops where PBEsol shows no level of the defect's own for more electrons, so such a state isn't ruled out."]}, "run_times": {"this_property": ["Our DFT code, HSE06 single point with band energies (28 atoms, 3×3×3 k-mesh, bands at 2 k-points): 1.7 min on 16 vCPUs (AMD EPYC).", "Our DFT code, r²SCAN single point with band energies (28 atoms, 54 k-points, bands at 4 k-points): 16 s on 4 vCPUs (AMD EPYC).", "Our DFT code, r²SCAN DFPT Γ-point phonons, permittivity and Born charges with their ground state (28 atoms, 3×3×3 k-mesh, further k-points of its own for the field's response): 56 s on 16 vCPUs (AMD EPYC).", "pydefect, finite-size charge corrections, 18 runs: 2 to 3 s each on 4 vCPUs (AMD EPYC), summing to 44 s.", "Its runs, timed or not, include those on the perfect crystal, and the semilocal search for the defect's structures."]}}